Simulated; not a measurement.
{"formula": "La2ZnO4", "space_group": "C2/m", "property": "surface energy and band edges", "of": {"face": "(0 1 0)", "termination": "La2ZnO4, with La2ZnO4 at 1.91 Å beneath it as cut"}, "method": {"name": "r²SCAN on a slab, with HSE06 for the band edges that are marked so", "program": "dft", "known_error": "In our tests on ten faces, ionisation energies were on average 0.4 eV off in HSE06 and 0.8 in r²SCAN, and up to 1.1 and 1.7 too low (MgO), and seven faces' affinities 0.3 and 0.4 eV off on average, and up to 0.9 and 1.2; the surface energy is untested."}, "notes": ["The band edges are the crystal's own, and leave out the face's states in the gap.", "The cut breaks 12.9 La–O (2.38 to 2.66 Å) and 3.2 Zn–O (2.41 Å) bonds per nm², for the two new faces together.", "The slab is bare and stoichiometric. A learned potential (PET-OMat) chose its cut and starting positions, from which r²SCAN relaxed it, with its middle held. A reconstruction may have been missed.", "The remaining notes are on the crystal's structure and ground state.", "The gap in r²SCAN is typically 20 to 30% too narrow, by our tests."], "caution": "Some of these results are doubtful; see the notes after them.", "structure": {"cell": {"a": 13.957, "b": 3.816, "c": 10.078, "beta": 118.47}, "sites": [["La", "4i", 0.1161, 0, 0.4512], ["La", "4i", 0.3482, 0, 0.1868], ["Zn", "4i", 0.341, 0, 0.7846], ["O", "4i", 0.0756, 0, 0.6561], ["O", "4i", 0.2588, 0, 0.3637], ["O", "4i", 0.2907, 0, 0.9221], ["O", "4i", 0.4447, 0, 0.7211]], "relaxed_in": "r²SCAN", "starting_structure": "a guess, made by putting other elements into another crystal's structure, and relaxing or resizing it with learned potentials", "slab": {"atoms": 126, "thickness_A": 17.2, "surface_cell": {"a": 10.08, "b": 12.74, "gamma": 74.4}}}, "values": {"surface_energy_J_per_m2": 0.76, "ionisation_energy_eV": 4.58, "electron_affinity_eV": 1.02, "ionisation_energy_hse06_eV": 5.2, "electron_affinity_hse06_eV": 0.57, "gap_at_face_eV": 3.26, "filled_surface_states_above_valence_top_eV": 0.12, "empty_surface_states_below_conduction_bottom_eV": 0.18, "tensile_surface_stress_averaged_over_directions_N_per_m": 0.8, "outer_atoms_move_out_from_slab_middle_A": {"O": {"least": -0.3, "greatest": 0.02}, "Zn": -0.16, "La": -0.12}}, "ground_state": {"method": "r²SCAN", "program": "dft", "energy_above_hull_meV_per_atom": 47, "magnetic_order": "none"}, "notes_on_the_results": {"notes": ["The lowest of the face's empty states lies only 1.20 eV under the vacuum level, and so may reach well outside the face.", "The remaining notes are on the crystal's structure and ground state.", "Another structure of this formula, one from the Materials Project in space group Pnma, lies 10 meV per atom below the crystal."]}, "run_times": {"this_property": ["The learned potential PET-OMat, first guess at the structure, which DFT may not use (14 atoms): 9 s on 4 vCPUs (AMD EPYC).", "The learned potential PET-OMat, screening and relaxations of candidate slabs, 3 runs (at most 128 atoms): from 63 s (1 face) to 6.2 min (16 faces) on 16 vCPUs, summing to 8.5 min.", "r²SCAN relaxation in a fixed cell, 6 runs (cell with vacuum): from 16 s (28 atoms, 15 k-points, 6 steps) to 1.8 min (126 atoms, 4 k-points, 8 steps) on 16 vCPUs (AMD EPYC), summing to 5.2 min.", "r²SCAN single point, 7 runs (cell with vacuum): from 18 s (56 atoms, 4 k-points) to 55 s (126 atoms, 4 k-points) on 16 vCPUs (AMD EPYC), summing to 3.5 min.", "r²SCAN single point, 5 runs: from 8 s (14 atoms, 48 k-points) to 31 s (28 atoms, 18 k-points, cell with vacuum) on 4 vCPUs (AMD EPYC), summing to 84 s.", "r²SCAN single point with band energies, 3 runs (cell with vacuum): from 42 s (42 atoms, 18 k-points, bands at 32 k-points) to 2.2 min (126 atoms, 4 k-points, bands at 14 k-points) on 16 vCPUs (AMD EPYC), summing to 3.7 min.", "r²SCAN single point with band energies, 2 runs (14 atoms, bands at 1 k-point): 10 s (24 k-points) and 11 s (36 k-points) on 4 vCPUs (AMD EPYC).", "HSE06 single point with band energies (14 atoms, 24 k-points, bands at 1 k-point): 17 s on 16 vCPUs (AMD EPYC).", "HSE06 single point, 3 runs (cell with vacuum): from 39 s (28 atoms, 8 k-points) to 1.9 min (56 atoms, 4 k-points) on 16 vCPUs (AMD EPYC), summing to 4.3 min.", "Together these used 6.9 vCPU-hours.", "These runs were for 3 cuts of its faces together."]}}